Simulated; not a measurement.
{"formula": "LiAgZrSe3", "space_group": "P2_1/m", "property": "electric field gradients and quadrupole couplings", "method": {"name": "r²SCAN", "program": "dft", "known_error": "In our tests on 74 crystals, 83 quadrupole couplings of various elements lay typically 10% from the measured ones, and within 25% four times in five, though small ones can be far off."}, "notes": ["The gradients are for atoms at rest. Vzz is the tensor's principal value of largest size. A coupling is the size of eQVzz/h, for the isotope's tabulated quadrupole moment Q (Stone, IAEA, INDC(NDS)-0833, 2021). A site's number counts its element's sites in the structure's order.", "The remaining notes are on the crystal's structure and ground state.", "r²SCAN puts Cu's and Ag's filled d levels too high, so such a compound's gap is typically 0.6 to 1.1 eV too narrow, and can close."], "caution": "Some of these results are doubtful; see the notes after them.", "structure": {"cell": {"a": 7.98, "b": 3.868, "c": 9.162, "beta": 101.87}, "sites": [["Li", "2e", 0.1422, 0.25, 0.1457], ["Ag", "2e", 0.436, 0.25, 0.894], ["Zr", "2e", 0.8172, 0.25, 0.3395], ["Se", "2e", 0.3903, 0.25, 0.6113], ["Se", "2e", 0.7808, 0.25, 0.0373], ["Se", "2e", 0.9313, 0.25, 0.6512]], "relaxed_in": "r²SCAN", "starting_structure": "a calculated one from the Open Quantum Materials Database"}, "values": {"sites": {"Li": {"Vzz_1e21_V_per_m2": 0.113, "asymmetry": 0.12, "Vzz_axis": "at 89° to its shortest bond (to Se)", "isotope": "7Li", "quadrupole_coupling_size_MHz": 0.11, "highest_NQR_line_MHz": 0.055}, "Ag": {"Vzz_1e21_V_per_m2": -4.57, "asymmetry": 0.56}, "Zr": {"Vzz_1e21_V_per_m2": 4.92, "asymmetry": 0.35, "isotope": "91Zr", "quadrupole_coupling_size_MHz": 20.9, "highest_NQR_line_MHz": 6.14}, "Se1": {"Vzz_1e21_V_per_m2": 13.6, "asymmetry": 0.01}, "Se2": {"Vzz_1e21_V_per_m2": 15.2, "asymmetry": 0.21}, "Se3": {"Vzz_1e21_V_per_m2": -3.34, "asymmetry": 0.81}}}, "ground_state": {"method": "r²SCAN", "program": "dft", "energy_above_hull_meV_per_atom": 49, "magnetic_order": "none"}, "notes_on_the_results": {"notes": ["Where the asymmetry is near 1, Vzz's sign and axis say little."]}, "run_times": {"this_property": ["r²SCAN single point with electric field gradients (12 atoms, 150 k-points): 42 s on 4 vCPUs (Intel Xeon)."]}}